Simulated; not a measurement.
{"formula": "Au4SnSb3", "space_group": "Pm-3m", "property": "Mössbauer parameters", "of": {"nucleus": "197Au"}, "method": {"name": "r²SCAN", "program": "dft", "known_error": "Those of linear gold(I) were 11 to 38% too small, and those of square-planar gold(III) up to 1.9 mm/s off, most of all where the measured one is near zero."}, "notes": ["Spin–orbit coupling is left out, which can move the gradients at and beside Au, Sn and Sb. In our tests it moved some heavy elements' by next to nothing, and Bi's in Bi₂Se₃ by over half.", "The line was fitted to shifts from −1.47 to +2.45 mm/s, so one outside that range may be further off."], "caution": "Some of these results are doubtful; see the notes after them.", "structure": {"cell": {"a": 5.699}, "sites": [["Au", "1a", 0, 0, 0], ["Au", "3c", 0, 0.5, 0.5], ["Sn", "1b", 0.5, 0.5, 0.5], ["Sb", "3d", 0.5, 0, 0]], "relaxed_in": "r²SCAN", "starting_structure": "a calculated one from the Alexandria database"}, "values": {"sites": {"Au1": {"isomer_shift_mm_per_s": null, "quadrupole_splitting_mm_per_s": 0}, "Au2": {"isomer_shift_mm_per_s": null, "quadrupole_splitting_mm_per_s": 0.83, "Vzz_1e21_V_per_m2": 7.81, "asymmetry": 0, "Vzz_axis": "along ⟨100⟩ (towards a neighbouring Sn)"}}}, "ground_state": {"method": "r²SCAN", "program": "dft", "energy_above_hull_meV_per_atom": 25, "magnetic_order": "none"}, "notes_on_the_results": {"notes": ["The parameters are for atoms at rest. Velocities are for the γ ray of 77.3 keV. The splitting has the sign of eQVzz, for the ground level's tabulated quadrupole moment Q of +547 mb (Stone, IAEA, INDC(NDS)-0833, 2021). A site's number counts its element's sites in the structure's order.", "At Au1 the isomer shift comes out as +3.68 mm/s.", "At Au2 the isomer shift comes out as +4.23 mm/s.", "At Au2, a coarser mesh of k-points changes the quadrupole splitting by 0.05 mm/s.", "By Löwdin's projections in the DFT code, Au1's d orbitals hold 9.60 electrons; Au2's d orbitals hold 9.61 electrons, and dxy + dx²−y² − (dxz + dyz)/2 − dz² is 0.00, with z along the axis of Vzz. These counts move charge from anions to cations, so they compare only between sites with like neighbours, and to about 0.03 electron. A positive imbalance makes Vzz more positive, but uneven p orbitals, which aren't counted, often outweigh it.", "The isomer shift is against a source in Pt, from the density at the nucleus by a straight line that is fitted to the measured shifts of 12 sites. It misses those by nearly a fifth of their range, so the shift isn't given as a value."]}, "run_times": {"this_property": ["r²SCAN single point with electric field gradients (8 atoms, 2,000 k-points): 60 s on 4 vCPUs (Intel Xeon).", "r²SCAN single point with electric field gradients on a coarser k-mesh as a check (8 atoms, 11×11×11 k-mesh): 14 s on 4 vCPUs (Intel Xeon).", "r²SCAN single point (8 atoms, 500 k-points): 12 s on 4 vCPUs (AMD EPYC).", "Together these used 5.7 vCPU-minutes."]}}